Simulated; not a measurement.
{"material": "amorphous SiO₂/largely crystalline HfO₂ with an oxide layer of 75% Ho and 25% Ti", "family": "dipole layers between amorphous silica and largely crystalline hafnia", "design": {"dopant": "Ti", "codopant": "Ho", "share": 75}, "added_cations_1e14_per_cm2": {"Ho": 5.44, "Ti": 1.81}, "method": "Learned potentials made this structure. NEP89 quenched the two films, and PET-MAD relaxed them, and then, with every mass set to 25 u, melted the middle of the stack at 5000 K, held it at 3200 K for 4.5 ps, cooled it to 1400 K in 9 ps and then to 100 K, and relaxed it. r²SCAN in our DFT code at 500 eV (PAW, Γ point, dipole correction) then relaxed it for up to 12 steps, towards 0.12 eV/Å. Atoms tagged 0 stayed where the potentials put them, and those tagged 2 moved as one body. The undoped stacks' and crystalline oxides' values were calculated beforehand in our DFT code, with the same PAW files. A threshold shift is the vacuum step of a blank, which is the same stack with a layer of HfO₂, less this stack's. The learned potential is poor for open 4f shells, so it melted Y in place of Ho, and only the DFT relaxation tells the two apart. There Ho is trivalent, with its 4f electrons held in the core, so their levels are left out of the gap.", "check_against_measurements": "This method missed its check: for six elements, differences between mean shifts were 0.32 V off, where 0.25 was allowed and predicting no change gives 0.44. That supports a large change's direction, and not its size. The other quantities are unchecked. No measured shift was compared for Ho. Measured with Ti alone, in other stacks: about +0.25 V for 1 nm of its oxide (Maeng et al., Applied Physics Letters 96, 082905, 2010).", "limits": "There is no silicon channel, gate metal or fixed charge, and the layer was put at the interface by hand. The potentials have no explicit long-range electrostatics. PET-MAD's energies favour large dipoles more than r²SCAN's do, so it probably exaggerates differences between layers. The slab's free faces can set its gap. The melt's height is fixed by an assumed volume for each oxide, which the added thickness mostly repeats.", "note": "This is one small glass. Its step scatters from glass to glass by 0.6 to 1.2 V, depending on the layer, so only the mean of many is a prediction. A state's shares are as our DFT code divides it among the atoms, and another division would give other shares.", "caution": "Some of these results are doubtful; see the notes after them.", "zero_of_the_shifts": "The blank only adds HfO₂ to HfO₂, which should shift nothing, yet its vacuum step lies 0.26 ± 0.05 V from that of the stack with no layer, for an unknown cause. So the zero of these shifts is unsure by about that much, and those from the blank were mostly more negative than the measured ones. This layer's mean shift is negative from the blank and positive from the stack with no layer, so the calculation doesn't show which way it moves a threshold.", "threshold_shift_of_all_cells_V": {"mean": -0.199, "standard_error": 0.074, "cells": 127, "mean_from_the_stack_with_no_layer": 0.061}, "r2SCAN": {"vacuum_step_hafnia_less_silica_eV": -1.062, "slab_gap_eV": 3.008, "highest_filled_state_shares": {"Si": 0.01, "O": 0.95, "Hf": 0.03, "Ho": 0.02, "Ti": 0.0}, "lowest_empty_state_shares": {"Si": 0.0, "O": 0.2, "Hf": 0.04, "Ho": 0.0, "Ti": 0.76}, "threshold_shift_V": -1.08, "largest_force_left_eV_per_angstrom": 0.096, "dopants": {"Ho": {"effective_coordination_number": 5.28, "oxygen_bond_angstrom": 2.252, "share_of_its_oxygens_on_Si": 0.5, "share_of_its_oxygens_on_Hf": 0.5}, "Ti": {"effective_coordination_number": 4.93, "oxygen_bond_angstrom": 1.937, "share_of_its_oxygens_on_Si": 0.0, "share_of_its_oxygens_on_Hf": 0.8}}, "Si_O_Si_bridges": 43, "oxygens_on_one_Si": 10, "O_O_bonds": 0}, "structure_from_the_learned_potentials": {"cell_angstrom": [10.5, 10.5, 29.0], "elements": "Si Si O O O Si O Si Si O O Si O O Si O O O O O O Si O O Si Si Si Si O O O Si O O O O Si O Si O O O O O Si O O O Si O O Si O Si O O Si O O O Si O Si O O O O O Si O Si O Hf O Hf O O O O O O O O O Hf Hf Hf Hf O O O O O O O Hf Hf Hf O O O O O Hf Hf O O O O Hf O Hf O O O Hf O Hf Hf O Hf O O Hf O O O O Hf Hf Hf O Hf O O O O O Hf O Hf O O O O O Ho O O O Ti O O O Ho Ho Ho O O O O Ti Ho Ho O", "tags": "110100111011100001001011010000100110001000000011011111000101111100111011111111111121212121222112112221222221222212122122121212212121112121111222111111111111111111111", "positions_angstrom": [[2.572, 6.318, 14.21], [5.848, 7.589, 9.467], [6.332, 1.3, 5.131], [3.896, 3.62, 11.93], [5.314, 8.679, 8.338], [4.929, 1.329, 5.984], [0.716, 10.474, 18.157], [8.126, 4.167, 10.556], [0.22, 10.077, 11.676], [9.841, 3.925, 6.858], [6.998, 5.136, 11.213], [7.365, 1.463, 12.005], [1.289, 3.428, 11.501], [1.359, 10.039, 5.377], [8.41, 9.022, 7.325], [3.289, 8.158, 5.558], [5.456, 6.79, 6.354], [9.542, 4.805, 10.972], [3.045, 9.826, 7.57], [9.927, 9.384, 6.896], [4.571, 6.729, 9.973], [8.284, 3.799, 7.319], [3.48, 0.974, 12.237], [7.954, 0.754, 13.338], [10.483, 0.13, 6.022], [10.369, 8.015, 13.884], [7.74, 1.018, 5.905], [6.879, 6.454, 7.048], [4.402, 2.863, 6.064], [0.426, 1.409, 6.893], [1.752, 9.756, 11.156], [3.821, 6.833, 6.337], [3.861, 0.31, 5.294], [8.418, 7.705, 17.875], [6.319, 8.51, 13.908], [8.003, 7.577, 6.72], [0.567, 2.962, 7.284], [3.082, 6.84, 7.815], [0.937, 2.285, 10.335], [7.867, 2.301, 6.892], [8.279, 9.181, 8.917], [9.19, 0.723, 5.151], [6.716, 6.516, 8.668], [3.444, 5.372, 5.71], [4.472, 10.071, 8.344], [1.948, 3.514, 6.71], [5.872, 1.984, 12.308], [4.16, 10.274, 9.927], [2.856, 9.693, 5.94], [9.502, 7.016, 12.924], [8.075, 2.635, 11.157], [3.558, 5.834, 9.034], [6.797, 8.181, 10.716], [4.924, 8.361, 14.757], [8.104, 3.951, 8.911], [0.556, 2.949, 8.902], [3.469, 4.04, 6.66], [0.156, 9.514, 13.227], [7.447, 10.14, 6.687], [7.668, 2.58, 18.484], [4.375, 2.263, 12.756], [2.33, 1.547, 9.971], [2.586, 4.451, 11.576], [2.163, 5.432, 12.838], [3.98, 4.497, 8.165], [5.157, 0.792, 7.518], [2.562, 5.279, 10.19], [7.229, 0.25, 10.872], [2.956, 0.34, 10.852], [7.414, 4.981, 6.624], [7.953, 9.411, 10.45], [9.429, 9.268, 11.095], [7.811, 6.725, 19.662], [2.476, 5.533, 19.743], [7.483, 1.053, 19.782], [4.184, 2.516, 18.028], [9.58, 2.707, 20.23], [7.558, 9.88, 18.53], [9.518, 8.186, 15.271], [1.61, 1.31, 15.826], [6.015, 7.821, 20.029], [9.45, 7.97, 20.205], [2.401, 9.585, 23.861], [5.638, 0.082, 19.688], [2.398, 2.901, 22.335], [8.131, 4.166, 15.383], [5.898, 8.15, 22.341], [9.786, 6.606, 16.75], [4.149, 6.747, 21.855], [5.772, 2.571, 20.191], [9.4, 9.581, 23.866], [7.648, 9.269, 22.048], [2.398, 1.525, 23.808], [8.357, 5.21, 17.394], [0.669, 2.546, 18.189], [4.151, 0.236, 23.432], [2.273, 9.142, 18.656], [9.44, 3.772, 18.45], [2.399, 6.775, 23.81], [0.649, 9.268, 22.045], [0.652, 6.748, 21.854], [9.282, 10.454, 16.676], [0.649, 4.019, 22.042], [5.899, 2.902, 22.335], [7.65, 0.234, 23.434], [2.397, 4.334, 23.862], [7.647, 6.749, 21.854], [4.391, 5.162, 17.946], [4.148, 1.498, 21.851], [7.649, 5.485, 23.434], [0.651, 1.497, 21.85], [9.399, 2.901, 22.335], [6.25, 5.321, 19.568], [5.9, 4.33, 23.864], [3.779, 10.395, 17.921], [4.149, 5.485, 23.436], [7.65, 1.497, 21.851], [5.59, 9.294, 17.96], [0.65, 5.484, 23.433], [9.4, 6.772, 23.808], [0.679, 1.304, 19.828], [4.149, 4.019, 22.047], [2.126, 7.988, 20.257], [9.399, 8.151, 22.339], [0.489, 5.263, 17.93], [4.152, 9.271, 22.044], [9.399, 1.521, 23.804], [8.702, 3.552, 13.671], [2.4, 8.151, 22.338], [4.028, 1.305, 19.703], [0.65, 0.236, 23.431], [3.962, 7.935, 18.423], [4.393, 6.432, 19.652], [9.356, 5.386, 19.862], [5.898, 9.579, 23.869], [2.383, 0.097, 20.078], [9.4, 4.332, 23.862], [2.402, 2.68, 20.149], [5.896, 3.675, 18.364], [9.401, 0.185, 19.83], [0.644, 6.536, 19.741], [5.9, 1.519, 23.802], [7.65, 4.019, 22.045], [5.896, 6.77, 23.81], [5.371, 7.755, 16.243], [6.272, 3.771, 16.398], [10.233, 4.763, 12.933], [4.075, 7.028, 14.048], [3.894, 9.565, 14.826], [0.586, 7.88, 18.059], [9.358, 9.434, 18.347], [6.029, 10.436, 16.371], [2.789, 5.36, 15.474], [4.204, 2.451, 14.326], [7.253, 6.642, 12.694], [2.43, 4.058, 18.171], [3.895, 0.947, 15.83], [1.333, 7.36, 14.289], [9.432, 2.814, 16.454], [0.051, 1.16, 11.178], [6.853, 5.59, 14.53], [0.124, 1.344, 16.706], [5.034, 5.521, 15.77], [7.762, 9.982, 15.026], [9.785, 5.419, 15.185]]}, "structure_after_r2SCAN": {"cell_angstrom": [10.5, 10.5, 29.0], "elements": "Si Si O O O Si O Si Si O O Si O O Si O O O O O O Si O O Si Si Si Si O O O Si O O O O Si O Si O O O O O Si O O O Si O O Si O Si O O Si O O O Si O Si O O O O O Si O Si O Hf O Hf O O O O O O O O O Hf Hf Hf Hf O O O O O O O Hf Hf Hf O O O O O Hf Hf O O O O Hf O Hf O O O Hf O Hf Hf O Hf O O Hf O O O O Hf Hf Hf O Hf O O O O O Hf O Hf O O O O O Ho O O O Ti O O O Ho Ho Ho O O O O Ti Ho Ho O", "tags": "110100111011100001001011010000100110001000000011011111000101111100111011111111111121212121222112112221222221222212122122121212212121112121111222111111111111111111111", "positions_angstrom": [[2.643, 6.317, 14.103], [5.829, 7.583, 9.456], [6.332, 1.3, 5.131], [3.863, 3.606, 11.732], [5.314, 8.679, 8.338], [4.929, 1.329, 5.984], [0.809, 10.478, 17.809], [7.892, 4.171, 10.521], [0.226, 10.097, 11.616], [9.841, 3.925, 6.858], [6.62, 4.984, 11.087], [7.356, 1.468, 11.899], [1.219, 3.489, 11.414], [1.359, 10.039, 5.377], [8.41, 9.022, 7.325], [3.289, 8.158, 5.558], [5.456, 6.79, 6.354], [9.084, 5.128, 11.092], [3.045, 9.826, 7.57], [9.927, 9.384, 6.896], [4.549, 6.736, 9.962], [8.284, 3.799, 7.319], [3.47, 1.003, 12.207], [7.994, 0.751, 13.19], [10.483, 0.13, 6.022], [10.493, 8.028, 13.728], [7.74, 1.018, 5.905], [6.879, 6.454, 7.048], [4.402, 2.863, 6.064], [0.426, 1.409, 6.893], [1.744, 9.765, 11.061], [3.821, 6.833, 6.337], [3.861, 0.31, 5.294], [8.486, 7.704, 17.543], [6.471, 8.423, 13.59], [8.003, 7.577, 6.72], [0.567, 2.962, 7.284], [3.082, 6.84, 7.815], [0.946, 2.272, 10.304], [7.867, 2.301, 6.892], [8.279, 9.181, 8.917], [9.19, 0.723, 5.151], [6.716, 6.516, 8.668], [3.444, 5.372, 5.71], [4.472, 10.071, 8.344], [1.948, 3.514, 6.71], [5.874, 2.013, 12.202], [4.172, 10.284, 9.922], [2.856, 9.693, 5.94], [9.744, 7.041, 12.702], [8.075, 2.635, 11.05], [3.553, 5.84, 9.017], [6.803, 8.163, 10.683], [5.076, 8.309, 14.431], [8.104, 3.951, 8.911], [0.556, 2.949, 8.902], [3.469, 4.04, 6.66], [0.244, 9.56, 13.163], [7.447, 10.14, 6.687], [7.777, 2.593, 18.14], [4.379, 2.321, 12.629], [2.352, 1.572, 9.949], [2.56, 4.467, 11.48], [2.182, 5.419, 12.764], [3.98, 4.497, 8.165], [5.157, 0.792, 7.518], [2.488, 5.325, 10.122], [7.169, 0.264, 10.772], [2.959, 0.348, 10.825], [7.414, 4.981, 6.624], [7.922, 9.42, 10.433], [9.39, 9.313, 11.103], [7.915, 6.702, 19.291], [2.595, 5.539, 19.278], [7.569, 1.064, 19.41], [4.276, 2.555, 17.636], [9.722, 2.732, 19.844], [7.659, 9.904, 18.158], [9.543, 8.156, 15.038], [1.728, 1.24, 15.46], [6.126, 7.854, 19.6], [9.554, 8.014, 19.812], [2.512, 9.616, 23.467], [5.723, 0.108, 19.312], [2.51, 2.932, 21.941], [8.216, 4.117, 15.11], [6.01, 8.181, 21.947], [9.85, 6.608, 16.454], [4.26, 6.778, 21.461], [5.864, 2.584, 19.81], [9.512, 9.612, 23.472], [7.76, 9.3, 21.654], [2.51, 1.556, 23.414], [8.42, 5.201, 17.098], [0.832, 2.561, 17.789], [4.262, 0.267, 23.038], [2.368, 9.153, 18.277], [9.577, 3.763, 18.093], [2.511, 6.806, 23.416], [0.76, 9.299, 21.651], [0.763, 6.779, 21.46], [9.396, 10.448, 16.33], [0.76, 4.05, 21.648], [6.01, 2.933, 21.941], [7.762, 0.265, 23.04], [2.508, 4.364, 23.468], [7.759, 6.78, 21.46], [4.558, 5.197, 17.572], [4.259, 1.528, 21.457], [7.761, 5.516, 23.04], [0.763, 1.528, 21.456], [9.511, 2.932, 21.941], [6.347, 5.326, 19.255], [6.012, 4.361, 23.47], [3.867, 10.408, 17.538], [4.26, 5.516, 23.042], [7.762, 1.528, 21.457], [5.682, 9.287, 17.641], [0.761, 5.515, 23.039], [9.511, 6.803, 23.414], [0.819, 1.34, 19.441], [4.261, 4.05, 21.653], [2.245, 7.992, 19.868], [9.511, 8.182, 21.945], [0.58, 5.255, 17.563], [4.264, 9.302, 21.65], [9.511, 1.552, 23.41], [8.84, 3.478, 13.432], [2.512, 8.182, 21.944], [4.109, 1.346, 19.31], [0.762, 0.267, 23.037], [4.051, 7.948, 18.041], [4.497, 6.448, 19.269], [9.49, 5.414, 19.511], [6.01, 9.61, 23.475], [2.496, 0.102, 19.7], [9.511, 4.362, 23.468], [2.508, 2.695, 19.77], [6.0, 3.686, 18.022], [9.497, 0.224, 19.469], [0.772, 6.532, 19.366], [6.012, 1.55, 23.408], [7.761, 4.05, 21.651], [6.008, 6.801, 23.416], [5.53, 7.721, 15.92], [6.374, 3.743, 16.056], [10.287, 4.806, 12.784], [4.149, 6.962, 13.829], [4.057, 9.528, 14.453], [0.686, 7.873, 17.685], [9.453, 9.443, 18.046], [6.118, 10.417, 16.032], [2.874, 5.353, 15.368], [4.238, 2.594, 14.187], [7.468, 6.497, 12.358], [2.556, 4.152, 17.615], [3.992, 0.881, 15.491], [1.444, 7.402, 14.239], [9.537, 2.802, 16.146], [0.052, 1.172, 11.136], [7.012, 5.572, 14.224], [0.238, 1.316, 16.338], [5.193, 5.501, 15.441], [7.841, 9.89, 14.786], [9.882, 5.392, 14.901]]}, "notes_on_the_results": {"known_limit": "Where our DFT code holds a lanthanide's 4f shell in the core, it uses pslibrary's PAW files with an added f projector. That projector was set by agreement with VASP, so a repeat in VASP isn't wholly independent. "}, "run_times": ["melt and quench of 2 cells with the learned potential PET-MAD, 64 runs (165 atoms): 2,099 to 6,058 s each on 4 vCPUs (AMD EPYC, Intel Xeon).", "r²SCAN relaxation in our DFT code, 128 runs (165 atoms): 140 to 911 s each on 16 vCPUs (AMD EPYC, Intel Xeon).", "HSE06 single point in our DFT code, 4 runs (165 atoms): 481 to 736 s each on 16 vCPUs (AMD EPYC)."]}